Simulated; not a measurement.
{"formula": "Fe7Ni5P4", "space_group": "P1", "property": "orbital make-up of the electronic states", "method": {"name": "r²SCAN, with Löwdin's projections of the states", "program": "our DFT code", "known_error": "In our tests on 61 crystals, our DFT code and VASP agreed within 0.05 eV on a centre and 1 point on a share nine times in ten, but another choice of orbitals often changes a share by 10 to 60% of itself, and typically moves a centre by 0.1 eV, or by 0.3 for an early metal's d and 0.7 for a metal's p."}, "notes": ["Our DFT code projects the states on free atoms' orbitals, made orthogonal by Löwdin's method, and our own script averages over energy, so counts and shares are approximate.", "A shell's centre is the mean energy of the middle 80% of its filled states, over all its element's atoms, and its marks are the means around their 10% and 90% points. Its count includes its share of the bonds, so a formally empty shell has one too.", "Energies are from the Fermi level, and states are counted down to −12 eV, or −17 for P 3p. A shell may have gaps between its marks, so its centre is a mean and needn't be a level. Weight in a distant band can pull a mark far out, and the centre too.", "Densities of states are of both spins, and are converged to about 5%, except beside narrow peaks and in dips. Those at the Fermi level are averaged over about 0.1 eV, so beside a steep edge they take in its tail.", "The rest of the states lies in shells that aren't named, such as most elements' outer s, or in no orbital, as between the atoms. Most metals' empty p shells aren't projected on, so their neighbours' counts and shares take in part of that weight.", "The remaining notes are on the crystal's structure and ground state.", "r²SCAN puts the magnetic metals Cr, Fe and Co too low in energy beside many of their compounds, so one that has been made can seem unstable, most of all where that element is among its competing phases.", "r²SCAN can give a metal moments that are too large, or that the real one lacks, and can choose the wrong order."], "structure": {"cell": {"a": 4.41, "b": 6.717, "c": 6.711, "alpha": 83.18, "beta": 71.1, "gamma": 71.04}, "sites": [["Fe", "1a", 0, 0, 0], ["Fe", "1a", 0.0392, 0.8594, 0.6436], ["Fe", "1a", 0.3726, 0.1514, 0.2194], ["Fe", "1a", 0.5129, 0.2207, 0.851], ["Fe", "1a", 0.6139, 0.5873, 0.7053], ["Fe", "1a", 0.6822, 0.7923, 0.3651], ["Fe", "1a", 0.7786, 0.372, 0.062], ["Ni", "1a", 0.0843, 0.2415, 0.6435], ["Ni", "1a", 0.1861, 0.5754, 0.0868], ["Ni", "1a", 0.3259, 0.5183, 0.4287], ["Ni", "1a", 0.6249, 0.7957, 0.9864], ["Ni", "1a", 0.7566, 0.1374, 0.422], ["P", "1a", 0.1012, 0.528, 0.7913], ["P", "1a", 0.1976, 0.8452, 0.278], ["P", "1a", 0.4712, 0.9502, 0.6911], ["P", "1a", 0.8959, 0.4271, 0.3724]], "relaxed_in": "r²SCAN", "starting_structure": "a calculated one from the Materials Project"}, "values": {"filled_shells": {"Fe 3d": {"electrons_per_atom": 6.8, "centre_eV": -2.76, "lower_mark_eV": -5.1, "upper_mark_eV": -0.7}, "Ni 3d": {"electrons_per_atom": 8.9, "centre_eV": -2.41, "lower_mark_eV": -4.5, "upper_mark_eV": -1.0}, "P 3p": {"electrons_per_atom": 3.9, "centre_eV": -5.92, "lower_mark_eV": -7.9, "upper_mark_eV": -2.3}}, "states_at_the_fermi_level_per_eV_per_atom": 0.53, "mean_states_per_eV_per_atom_in_ranges_from_the_fermi_level": {"−1.5 to 0 eV": 0.98, "−0.3 to 0 eV": 0.6, "0 to 0.3 eV": 0.48, "0 to 1.5 eV": 0.62}, "shares_at_the_fermi_level_percent": {"Fe 3d": 57, "Ni 3d": 25, "P 3p": 9, "the rest": 9}, "states_at_the_fermi_level_per_eV_per_atom_of_its_element": {"Fe 3d": 0.68, "Ni 3d": 0.43, "P 3p": 0.19}}, "ground_state": {"method": "r²SCAN", "program": "our DFT code", "energy_above_hull_meV_per_atom": 12, "magnetic_order": "ferromagnetic"}, "notes_on_the_results": {"notes": ["Within 1.5 eV of the Fermi level the density of states, per eV and atom and averaged over about 0.1 eV, is highest (1.78) at −1.45 eV. Within 1.5 eV of the Fermi level it is lowest (0.42) at +0.30 eV."]}, "run_times": {"this_property": ["Our DFT code, r²SCAN single point with density of states (16 atoms, 324 k-points, 2,057-point k-mesh for the density of states, spin-polarised): 18 min on 16 vCPUs (Intel Xeon)."]}}